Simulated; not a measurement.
{"formula": "SrLaCuAlO5", "space_group": "Pbcm", "property": "orbital make-up of the electronic states", "method": {"name": "r²SCAN+U (U = 3 eV on Cu), with Löwdin's projections of the states", "program": "our DFT code", "known_error": "In our tests on eleven compounds of Cr to Ni, VASP's U, which acts on other orbitals than our DFT code's, gave the d states 1 to 9 points more of the valence edge, in one made the lowest empty state another band's, and moved the d states' centre up by up to 0.4 eV and the anion's p down by up to 0.6 in the five where those were compared, while another choice of orbitals often changes a share by 10 to 60% of itself."}, "notes": ["Our DFT code projects the states on free atoms' orbitals, made orthogonal by Löwdin's method, and our own script averages over energy, so counts and shares are approximate.", "A shell's centre is the mean energy of the middle 80% of its filled states, over all its element's atoms, and its marks are the means around their 10% and 90% points. Its count includes its share of the bonds, so a formally empty shell has one too.", "What a shell has below the lowest energy that is counted, as in the 2s bands of N, O and F, is left out, so its count can be short.", "Energies are from the valence-band top, and states are counted down to −12 eV. A shell may have gaps between its marks, so its centre is a mean and needn't be a level. Weight in a distant band can pull a mark far out, and the centre too.", "The U lowers the filled states of the shell that it acts on and raises the empty ones, so these figures depend on its size.", "The shares of the highest filled and the lowest empty state are means over any states that are degenerate with them. Those within 0.3 eV can differ, since a flatter band nearby can outweigh that state.", "The rest of the states lies in shells that aren't named, such as most elements' outer s, or in no orbital, as between the atoms. Most metals' empty p shells aren't projected on, so their neighbours' counts and shares take in part of that weight.", "The empty d shell of Sr is projected on for the shares, and not for the counts.", "The d shells of Sr and La are wide enough to take in part of the neighbours' states, so their weight in the filled states can be too high.", "The f shell of La is empty in the free atom, so its count is mixed in from other states, and its weight in the filled states depends much on the projection.", "The remaining notes are on the crystal's structure and ground state.", "In our tests on ten oxides and oxychlorides of divalent Cu, the gap in r²SCAN with a U missed measured ones by 0.4 eV on average, and was from 1.0 too narrow to 0.4 too wide.", "r²SCAN+U can choose the wrong magnetic order, or give one to a crystal that really has none."], "caution": "The crystal's structure or ground state is in some doubt; see the notes after the results.", "structure": {"cell": {"a": 7.928, "b": 11.064, "c": 5.446}, "sites": [["Sr", "4d", 0.2591, 0.0959, 0.25], ["La", "4d", 0.1912, 0.6342, 0.25], ["Cu", "4d", 0.0233, 0.3737, 0.25], ["Al", "4d", 0.4942, 0.3412, 0.25], ["O", "4a", 0, 0, 0], ["O", "4c", 0.0303, 0.25, 0], ["O", "4c", 0.4366, 0.25, 0], ["O", "4d", 0.285, 0.8558, 0.25], ["O", "4d", 0.3769, 0.4737, 0.25]], "relaxed_in": "r²SCAN+U (U = 3 eV on Cu)", "starting_structure": "a calculated one from the Materials Project"}, "values": {"filled_shells": {"La 5d": {"electrons_per_atom": 1.2, "centre_eV": -3.04, "lower_mark_eV": -5.0, "upper_mark_eV": -1.5}, "La 4f": {"electrons_per_atom": 0.2, "centre_eV": -2.13, "lower_mark_eV": -4.2, "upper_mark_eV": -1.1}, "Cu 3d": {"electrons_per_atom": 9.2, "centre_eV": -3.63, "lower_mark_eV": -5.4, "upper_mark_eV": -1.4}, "Al 3p": {"electrons_per_atom": 0.7, "centre_eV": -3.74, "lower_mark_eV": -5.0, "upper_mark_eV": -2.2}, "O 2p": {"electrons_per_atom": 5.1, "centre_eV": -2.61, "lower_mark_eV": -5.0, "upper_mark_eV": -1.1}}, "shares_within_0.3_eV_of_the_valence_band_top_percent": {"O 2p": 74, "Cu 3d": 21, "La 4f": 1, "the rest": 4}, "shares_within_0.3_eV_of_the_conduction_band_bottom_percent": {"Cu 3d": 66, "O 2p": 19, "La 4f": 1, "the rest": 13}, "shares_of_the_highest_filled_state_percent": {"O 2p": 77, "Cu 3d": 19, "La 4f": 1, "the rest": 3}, "shares_of_the_lowest_empty_state_percent": {"Cu 3d": 68, "O 2p": 15, "La 4f": 1, "the rest": 15}}, "ground_state": {"method": "r²SCAN+U", "program": "our DFT code", "energy_above_hull_meV_per_atom": 32, "magnetic_order": "antiferromagnetic"}, "notes_on_the_results": {"notes": ["The remaining notes are on the crystal's structure and ground state.", "The electrons with a U may settle in several states, and this is the lowest that a search found in this cell."]}, "run_times": {"this_property": ["Our DFT code, r²SCAN+U single point with density of states, 2 runs (36 atoms, 60 k-points, 350-point k-mesh for the density of states, spin-polarised): 5.2 min each on 16 vCPUs (AMD EPYC).", "Of these, the runs added for the analysis of the shells (methods run: r²SCAN+U) used 83 vCPU-minutes.", "Of these, the runs added for the analysis of the band edges (methods run: r²SCAN+U) used 83 vCPU-minutes.", "A calculation may also rest on runs that weren't added for it."]}}